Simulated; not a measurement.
{"formula": "Sr2Zn4GaAl3", "space_group": "P-4m2", "property": "plasma frequency and Fermi velocity", "method": {"name": "r²SCAN", "program": "The DFT code and BoltzTraP2 26.3.1", "known_error": "In our tests on 28 metals, its plasma frequencies missed the measured ones by 13% in the median and were mostly too high, most of all in the magnets Fe and FeSn, at 1.7 and 2.6 times the measured."}, "notes": ["BoltzTraP2 interpolated the bands from 654 irreducible k-points. The sums over the Fermi surface are at 300 K, without spin–orbit coupling. The plasma frequency is Drude's, unscreened. All electrons are taken to have one mean free path λ, which isn't calculated. Correlations that make electrons heavier are left out."], "structure": {"cell": {"a": 4.324, "c": 10.996}, "sites": [["Sr", "2g", 0, 0.5, 0.2495], ["Zn", "1a", 0, 0, 0], ["Zn", "1b", 0.5, 0.5, 0], ["Zn", "2g", 0, 0.5, 0.6355], ["Ga", "1c", 0.5, 0.5, 0.5], ["Al", "1d", 0, 0, 0.5], ["Al", "2g", 0, 0.5, 0.8707]], "relaxed_in": "r²SCAN", "starting_structure": "a calculated one from the Alexandria database"}, "values": {"plasma_frequency_eV": 5.83, "rms_fermi_velocity_1e5_m_per_s": 8.6, "resistivity_times_mean_free_path_1e-16_ohm_m2": 12.9, "lowest_plasma_frequency_eV": 5.44, "highest_plasma_frequency_eV": 6.02, "resistivity_times_mean_free_path_along_best_axis_1e-16_ohm_m2": 11.9, "resistivity_times_mean_free_path_along_worst_axis_1e-16_ohm_m2": 15.8}, "ground_state": {"method": "r²SCAN", "program": "dft", "energy_above_hull_meV_per_atom": 52, "magnetic_order": "none"}, "notes_on_the_results": {"notes": ["The plasma frequency is 6.02 eV in the ab plane and 5.44 along c, with a root mean square of 5.83. On their own k-mesh, these sums have 0.36 states per eV and atom at the Fermi level.", "The resistivity times λ is 11.9 × 10⁻¹⁶ Ω m² in the ab plane and 15.8 along c, with a harmonic mean of 12.9."]}, "run_times": {"this_property": ["r²SCAN single point with band energies (10 atoms, 256 k-points, bands at 50 k-points): 27 s on 4 vCPUs (AMD EPYC).", "r²SCAN single point with band energies, 6 runs (10 atoms, 256 k-points): from 10 s (bands at 105 k-points) to 21 s (bands at 654 k-points) on 16 vCPUs (AMD EPYC), summing to 97 s.", "BoltzTraP2, band interpolation and Boltzmann transport, 4 runs (10 atoms, 6 bands): from 9 s (50 irreducible k-points) to 13 s (654 irreducible k-points) on 4 vCPUs (AMD EPYC), summing to 44 s.", "Together these used 31 vCPU-minutes."]}}